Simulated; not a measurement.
{"formula": "Sr2Ru2Si2C", "space_group": "C2/m", "property": "Mössbauer parameters", "of": {"nucleus": "99Ru"}, "method": {"name": "r²SCAN", "program": "dft", "known_error": "In our tests its isomer shifts missed 11 measured ones by 0.06 mm/s on average, of a range of 1.9."}, "notes": ["The parameters are for atoms at rest. Velocities are for the γ ray of 89.4 keV. The coupling is eQVzz, for the excited level's tabulated quadrupole moment Q of +231 mb (Stone, IAEA, INDC(NDS)-0833, 2021).", "The isomer shift is against Ru metal, from the density at the nucleus by a straight line that is fitted to the measured shifts of 11 sites. Four of those are complex ions, which we calculated in salts of our own choice. We haven't compared this nucleus's calculated couplings with measured ones.", "Where the asymmetry is near 1, the signs and Vzz's axis say little."], "caution": "Some of these results are doubtful; see the notes after them.", "values": {"sites": {"Ru": {"isomer_shift_mm_per_s": -0.05, "quadrupole_coupling_mm_per_s": -0.14, "Vzz_1e21_V_per_m2": -1.75, "asymmetry": 0.9, "Vzz_axis": "at 55° to its shortest bond (to C)"}}}, "structure": {"cell": {"a": 11.359, "b": 4.159, "c": 7.406, "beta": 127.16}, "sites": [["Sr", "4i", 0.4383, 0, 0.6906], ["Ru", "4i", 0.191, 0, 0.0813], ["Si", "4i", 0.1895, 0, 0.7581], ["C", "2a", 0, 0, 0]], "relaxed_in": "r²SCAN", "starting_structure": "a calculated one from the Alexandria database"}, "ground_state": {"method": "r²SCAN", "program": "dft", "energy_above_hull_meV_per_atom": 35, "magnetic_order": "none"}, "notes_on_the_results": {"notes": ["At Ru, a coarser mesh of k-points changes the quadrupole coupling by 0.01 mm/s.", "By Löwdin's projections, Ru's d orbitals hold 7.34 electrons, and dxy + dx²−y² − (dxz + dyz)/2 − dz² is +0.01, with z along the axis of Vzz. These counts move charge from anions to cations, so they compare only between sites with like neighbours, and to about 0.03 electron. A positive imbalance makes Vzz more positive, but uneven p orbitals, which aren't counted, often outweigh it."]}, "run_times": {"this_property": ["r²SCAN single point with electric field gradients, 2 runs (7 atoms): 16 s (1,350 k-points) and 22 s (3,267 k-points) on 16 vCPUs (AMD EPYC).", "r²SCAN single point (7 atoms, 672 k-points): 9 s on 16 vCPUs (AMD EPYC).", "Together these used 13 vCPU-minutes."]}}